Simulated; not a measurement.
{"material": "amorphous Ta₂O₅", "defect": "Sb in place of Ta", "method": "These results are calculated by density functional theory, in the hybrid HSE06 unless a key names another functional. The film is modelled by 6 periodic cells, with no surface, which were chosen from 8 for a low energy and a wide gap. First the learned potential PET-MAD-S 1.6 quenched them from the melt at about 70 K/ps, with springs to keep hot anions from pairing. r²SCAN then aged each by keeping whichever of over 100 local disturbances lowered it, and r²SCAN+rVV10 relaxed it to zero stress. Plain r²SCAN then relaxed its atoms once more. Each site is a random Ta atom of a cell. The film only relaxes about the defect, and isn't melted or annealed with it, so an impurity that was there during growth may be bonded otherwise. Our plane-wave PAW DFT code relaxed each charge at fixed volume and spin, first in r²SCAN (500 eV) from distorted starts and from the neighbouring charges' structures, and then in HSE06 (450 eV) from the best of those, at Γ. Spin–orbit coupling and zero-point motion are left out. Charged cells have Kumagai and Oba's correction, and vertical levels that of Gake et al., both in our own code, with the film's dielectric constants from perturbation theory in r²SCAN, at Γ in one to three of its cells.", "known_error": "In our tests, mostly on vacancies, H and main-group guests in oxides and nitrides, a site's thermodynamic level in HSE06 moved by 0.05 eV in VASP at the same structures (root mean square), by 0.2 in a cell four times as large, and by 0.2 with 60% more starts, which moved a mean of six sites by 0.1. Most hardly moved, and a few by 1 eV or more. Those starts moved HSE06's vertical levels by 0.4 eV, and formation energies in both HSE06 and r²SCAN by 0.2, apart from two sites in Si₃N₄. Where we compared them, HSE06's gaps of such cells lay from about 1.5 eV under measured ones (SiO₂ and AlN) to about 1 over (Nb₂O₅), so whether a level near an edge is in a real film's gap isn't settled.", "check_against_measurements": "In HSE06, eleven vertical levels in amorphous oxides were 0.9 eV from measured absorption, photoemission and detrapping energies (root mean square), which misses our bar of 0.6, though an absorption also has the attraction that these leave out. The error in a change was 1.2 eV, against 2.1 for predicting none. HSE06's thermodynamic levels in two silicate glasses failed against redox potentials in melts: under 80% of pairs were in order, and changes were worse than predicting none. A melt compensates each charge and these cells don't, and the errors follow the defect's charge, by about 1 eV for each unit.", "definitions": "A level is the Fermi level at which two relaxed charges are equal in energy, whatever barrier lies between them. A vertical level keeps the atoms of its first charge, and has no attraction between electron and hole. Each method's edges are its own highest filled and lowest empty levels of the same cell with nothing added. They can be tail states, and they and the film's own traps can lie on the miscoordinated atoms that a fast quench leaves. U is the level at which a charge gains an electron less that at which it loses one. It is given only at sites where every carrier is on or beside the defect, and the spin on the Sb changes in both steps with no bond between anions made or broken, so its mean needn't be the difference of the mean levels. A carrier counts as spread if under about half of it lies in a sphere of 15 atoms' volume. So small a cell can't hold a shallow, hydrogen-like state. A state with no unpaired electron is spin-restricted. Each method has its own state of each charge, which is the lowest that it found, except that one with a spread carrier has to be 0.7 eV lower to count, and one with a carrier trapped elsewhere 0.5 eV. Charges that weren't tried can be lower, as the film itself can trap further carriers. A bond is any contact within 0.45 Å of the covalent radii's sum that no third atom bridges at over 80°. Formation energies have the Fermi level at the method's own valence edge, and exchange atoms with rhombohedral Sb and bcc Ta. They leave out what the glass itself gained, where undoing the defect shows a gain. If the Sb held all the change, its formal valence would be the charge plus 5. An atom's spin or share is that in its Voronoi cell.", "charges_tried": ["+1", "0", "−1", "−2"], "site": "6 of 6", "place_angstrom": [8.28, 4.61, 2.24], "bonds_of_the_Ta_that_was_there_in_r2scan": "O at 1.82, O at 1.88, O at 1.92, O at 1.92, O at 2.05 Å", "the_host_cells_atoms_by_number_of_bonds_in_r2scan": {"O": {"2": 54, "3": 21}, "Ta": {"4": 1, "5": 9, "6": 18, "7": 2}}, "structure_before_relaxing_made_from_the_r2scan_host": {"lattice_angstrom": [[11.771, -0.259, -0.158], [-0.258, 11.714, 0.072], [-0.147, 0.063, 10.835]], "positions_angstrom": {"O1": [6.88, 5.65, 2.78], "O2": [3.8, 0.93, 8.19], "O3": [10.75, 1.14, 3.87], "O4": [6.19, 8.53, 7.12], "O5": [8.62, 11.17, 3.33], "O6": [0.07, 5.25, 7.31], "O7": [11.25, 5.93, 4.68], "O8": [5.7, 2.17, 9.89], "O9": [7.59, 6.25, 7.73], "O10": [4.79, 5.9, 7.98], "O11": [0.36, 3.97, 9.86], "O12": [8.88, 4.71, 0.42], "O13": [8.34, 9.63, 6.53], "O14": [4.68, 4.22, 3.54], "O15": [10.03, 8.7, 3.91], "O16": [6.92, 3.32, 1.42], "O17": [3.72, 3.0, 0.75], "O18": [0.02, 7.33, 10.18], "O19": [7.99, 8.76, 2.0], "O20": [2.47, 4.02, 6.28], "O21": [2.38, 10.32, 9.46], "O22": [5.54, 10.63, 3.24], "O23": [1.29, 1.76, 7.26], "O24": [2.24, 11.01, 6.67], "O25": [1.93, 5.25, 3.95], "O26": [4.18, 1.75, 5.39], "O27": [5.2, 10.63, 8.81], "O28": [0.22, 9.36, 5.98], "O29": [8.71, 3.28, 3.51], "O30": [5.91, 9.42, 0.52], "O31": [2.63, 3.12, 8.89], "O32": [11.24, 0.87, 9.79], "O33": [4.19, 6.58, 5.5], "O34": [7.0, 7.18, 4.82], "O35": [10.67, 11.43, 1.7], "O36": [6.95, 1.12, 4.34], "O37": [3.32, 9.97, 1.47], "O38": [2.08, 2.46, 3.25], "O39": [4.24, 0.28, 0.14], "O40": [1.94, 1.11, 10.06], "O41": [7.75, 3.27, 7.35], "O42": [1.88, 0.48, 1.67], "O43": [-0.07, 3.37, 5.35], "O44": [5.27, 11.01, 6.23], "O45": [9.28, 1.61, 5.73], "O46": [8.77, 1.92, 9.84], "O47": [9.37, 9.86, 0.3], "O48": [9.12, 7.62, 10.1], "O49": [10.74, 8.2, 1.55], "O50": [4.25, 6.86, 3.08], "O51": [7.81, 0.35, 7.66], "O52": [9.7, 5.87, 2.59], "O53": [6.9, 6.97, 10.6], "O54": [10.74, 9.3, 8.57], "O55": [1.86, 6.74, 6.01], "O56": [1.03, 7.52, 3.08], "O57": [8.87, 1.57, 1.63], "O58": [0.51, 10.06, 0.28], "O59": [6.21, 4.84, 5.71], "O60": [0.43, 10.75, 3.52], "O61": [9.99, 5.4, 8.98], "O62": [2.64, 8.86, 4.65], "O63": [4.86, 3.24, 7.58], "O64": [4.79, 1.31, 2.74], "O65": [1.16, 0.84, 4.98], "O66": [9.68, 7.58, 6.49], "O67": [11.65, 2.16, 1.5], "O68": [6.76, 0.35, 0.83], "O69": [10.55, 11.29, 6.5], "O70": [6.91, 4.48, 9.39], "O71": [3.49, 8.67, 7.61], "O72": [2.02, 6.32, 8.67], "O73": [3.15, 11.3, 4.21], "O74": [10.78, 2.15, 7.67], "O75": [7.52, 9.66, 9.23], "Ta76": [7.51, 8.73, 10.9], "Ta77": [7.33, 2.0, 0.21], "Ta78": [5.55, 5.86, 4.2], "Ta79": [9.51, 9.79, 2.37], "Ta80": [8.82, 1.89, 7.7], "Ta81": [6.67, 10.31, 7.66], "Ta82": [0.74, 2.27, 9.05], "Ta83": [7.74, 7.66, 6.42], "Ta84": [3.79, 2.84, 2.63], "Ta85": [1.61, 10.39, 4.97], "Ta86": [8.26, 5.8, 9.72], "Ta87": [5.14, 0.19, 4.53], "Ta88": [2.67, 7.04, 4.08], "Ta89": [10.46, 1.18, 0.57], "Ta90": [0.7, 1.01, 3.05], "Ta91": [11.39, 1.3, 5.82], "Ta92": [3.27, 2.45, 6.86], "Ta93": [0.82, 4.99, 5.5], "Ta94": [3.26, 6.86, 7.36], "Ta95": [0.15, 5.69, 9.08], "Ta96": [8.71, 1.35, 3.82], "Ta97": [3.45, 10.6, 8.03], "Ta98": [10.39, 9.36, 6.75], "Ta99": [3.81, 2.0, 9.96], "Ta100": [5.1, 10.8, 1.44], "Ta101": [10.8, 8.6, 10.43], "Ta102": [10.94, 7.14, 3.25], "Ta103": [6.14, 4.61, 7.6], "Ta104": [2.13, 10.98, 0.42], "Sb105": [8.28, 4.61, 2.24]}}, "gap_in_hse06_ev": 4.88, "gap_in_r2scan_ev": 3.79, "levels": [{"charges": "+1/0", "above_valence_edge_in_hse06_ev": 1.22, "below_conduction_edge_in_hse06_ev": 3.66, "above_valence_edge_in_r2scan_ev": 0.57, "notes_on_hse06": ["Here a carrier lies mainly on the film's atoms beyond the defect's first neighbours at charge +1, in a trap that the film has anyway or that the defect made."]}, {"charges": "0/−1", "above_valence_edge_in_hse06_ev": 3.93, "below_conduction_edge_in_hse06_ev": 0.95, "above_valence_edge_in_r2scan_ev": 2.95}, {"charges": "−1/−2", "above_valence_edge_in_hse06_ev": 1.93, "below_conduction_edge_in_hse06_ev": 2.94, "above_valence_edge_in_r2scan_ev": 1.21}, {"charges": "0/−2", "above_valence_edge_in_hse06_ev": 2.93, "below_conduction_edge_in_hse06_ev": 1.95, "above_valence_edge_in_r2scan_ev": 2.08}], "vertical_levels": [{"from_charge": "−1", "to_charge": "0", "above_valence_edge_in_hse06_ev": 0.75, "below_conduction_edge_in_hse06_ev": 4.12}, {"from_charge": "−1", "to_charge": "−2", "above_valence_edge_in_hse06_ev": 3.49, "below_conduction_edge_in_hse06_ev": 1.39}, {"from_charge": "−2", "to_charge": "−1", "above_valence_edge_in_hse06_ev": 0.62, "below_conduction_edge_in_hse06_ev": 4.26}], "u_by_charge_in_hse06_ev": {"−1": -2.0}, "states_in_hse06": [{"charge": "+1", "unpaired_electrons": 1, "carriers": "some trapped elsewhere in the film", "lowest_of_the_charges_tried_at_fermi_levels": "below 1.22 eV", "formation_energy_in_r2scan_ev": 5.47, "correction_included_in_hse06_ev": 0.02, "bonds_of_the_added_Sb": "O at 1.86, O at 1.89, O at 1.91, O at 1.94, O at 1.99 Å", "atoms_with_most_spin": [{"atom": "O56", "spin": 0.69, "from_the_added_atom_angstrom": 5.2, "bonds": "Ta at 2.04, Ta at 2.09 Å"}, {"atom": "O25", "spin": 0.28, "from_the_added_atom_angstrom": 5.7, "bonds": "Ta at 1.94, Ta at 2.00 Å"}], "other_minima": [{"uncorrected_energy_over_this_in_hse06_ev": 0.89, "unpaired_electrons": 1, "carriers": "on or beside the defect"}, {"uncorrected_energy_over_this_in_hse06_ev": 0.98, "unpaired_electrons": 1, "carriers": "on or beside the defect"}], "unpaired_electrons_tried_in_either_method": [1], "starts": {"HSE06": 3, "r²SCAN": 9}, "largest_force_ev_per_angstrom": 0.039, "relaxed_positions_of_atoms_that_moved_over_0.15_angstrom": {"O4": [6.24, 8.56, 7.26], "O5": [8.77, 11.15, 3.3], "O12": [8.88, 4.51, 0.44], "O15": [10.08, 8.53, 3.9], "O16": [6.77, 3.27, 1.44], "O19": [8.26, 8.75, 2.08], "O30": [6.06, 9.33, 0.63], "O35": [10.68, 11.6, 1.58], "O36": [6.97, 0.95, 4.35], "O37": [3.38, 9.89, 1.3], "O42": [1.85, 0.32, 1.76], "O44": [5.1, 10.99, 6.3], "O47": [9.56, 9.78, 0.38], "O49": [10.99, 8.12, 1.57], "O52": [9.52, 5.8, 2.58], "O53": [7.08, 6.89, 10.85], "O56": [1.02, 7.01, 2.87], "O60": [0.0, 10.76, 3.53], "O62": [2.21, 8.86, 4.25], "O64": [4.74, 1.42, 2.89], "O75": [7.59, 9.72, 9.4], "Ta76": [7.68, 8.68, 11.08], "Ta79": [9.83, 9.86, 2.43], "Ta81": [6.71, 10.29, 7.89], "Ta85": [1.41, 10.45, 4.89], "Ta89": [10.43, 1.35, 0.51], "Ta90": [0.65, 1.12, 2.93], "Ta102": [10.81, 6.96, 3.17], "Sb105": [8.14, 4.49, 2.2]}}, {"charge": "0", "unpaired_electrons": 0, "lowest_of_the_charges_tried_at_fermi_levels": "above 1.22 eV and below 2.93 eV", "formation_energy_in_r2scan_ev": 6.05, "bonds_of_the_added_Sb": "O at 1.86, O at 1.89, O at 1.91, O at 1.93, O at 2.00 Å", "unpaired_electrons_tried_in_either_method": [0], "starts": {"HSE06": 1, "r²SCAN": 12}, "largest_force_ev_per_angstrom": 0.033}, {"charge": "−1", "unpaired_electrons": 1, "carriers": "on or beside the defect", "formation_energy_in_r2scan_ev": 8.99, "correction_included_in_hse06_ev": 0.0, "bonds_of_the_added_Sb": "O at 1.88, O at 1.91, O at 2.00, O at 2.08 Å", "atoms_with_most_spin": [{"atom": "Sb105", "spin": 0.39}, {"atom": "O52", "spin": 0.22, "from_the_added_atom_angstrom": 2.1, "bonds": "Ta at 1.97, Sb at 2.08, Ta at 2.46 Å"}, {"atom": "O29", "spin": 0.18, "from_the_added_atom_angstrom": 1.9, "bonds": "Sb at 1.91, Ta at 1.92 Å"}], "other_minima": [{"uncorrected_energy_over_this_in_hse06_ev": 0.06, "unpaired_electrons": 1}], "unpaired_electrons_tried_in_either_method": [1], "starts": {"HSE06": 2, "r²SCAN": 14}, "largest_force_ev_per_angstrom": 0.03, "relaxed_positions_of_atoms_that_moved_over_0.15_angstrom": {"O1": [6.89, 5.4, 2.88], "O3": [10.76, 1.32, 3.91], "O5": [8.87, 11.08, 3.48], "O6": [-0.22, 5.6, 7.29], "O7": [11.13, 5.75, 4.3], "O8": [5.84, 2.34, 9.95], "O9": [7.55, 6.22, 7.16], "O11": [0.49, 4.01, 9.7], "O12": [8.38, 4.06, 0.92], "O14": [4.52, 4.19, 3.51], "O15": [10.31, 8.48, 3.77], "O16": [6.07, 2.91, 1.76], "O18": [0.01, 7.48, 9.96], "O19": [8.31, 8.81, 2.18], "O21": [2.54, 10.33, 9.41], "O22": [5.44, 10.48, 3.36], "O24": [2.1, 10.91, 6.7], "O29": [8.32, 3.06, 3.81], "O30": [6.06, 9.47, 0.75], "O32": [11.29, 1.05, 9.93], "O34": [6.77, 7.27, 4.64], "O35": [10.68, 11.63, 1.64], "O36": [6.93, 0.8, 4.47], "O38": [2.22, 2.42, 3.01], "O41": [7.73, 3.25, 7.5], "O42": [1.76, 0.29, 1.7], "O43": [-0.12, 3.46, 5.53], "O44": [5.05, 10.93, 6.36], "O45": [9.28, 1.51, 5.86], "O48": [9.14, 7.57, 10.25], "O49": [11.05, 8.38, 1.42], "O51": [7.84, 0.32, 7.87], "O52": [9.83, 5.99, 1.76], "O53": [7.09, 6.91, 11.26], "O54": [10.5, 9.36, 8.48], "O56": [1.13, 7.24, 2.76], "O57": [8.82, 1.57, 1.79], "O58": [0.53, 10.18, -0.04], "O60": [0.05, 10.82, 3.58], "O61": [10.06, 5.23, 9.59], "O62": [2.27, 8.84, 4.44], "O64": [4.68, 1.0, 2.74], "O66": [9.57, 7.67, 6.21], "O67": [11.6, 2.37, 1.58], "O69": [10.65, 11.26, 6.34], "O70": [7.2, 4.99, 9.35], "O73": [3.04, 11.18, 4.32], "O75": [7.55, 9.52, 9.38], "Ta76": [7.61, 8.71, 11.22], "Ta77": [7.21, 2.15, 0.61], "Ta79": [9.9, 9.89, 2.42], "Ta80": [8.81, 1.87, 7.93], "Ta81": [6.74, 10.24, 7.92], "Ta83": [7.63, 7.77, 6.18], "Ta84": [4.01, 2.73, 2.46], "Ta85": [1.39, 10.43, 4.97], "Ta86": [8.45, 5.69, 10.49], "Ta87": [5.03, 0.09, 4.62], "Ta89": [10.39, 1.41, 0.6], "Ta90": [0.7, 1.17, 2.98], "Ta93": [0.73, 5.1, 5.54], "Ta96": [8.68, 1.18, 4.02], "Ta99": [3.98, 1.97, 9.87], "Ta101": [10.77, 8.74, 10.3], "Ta102": [11.08, 7.02, 2.87], "Ta103": [6.3, 4.75, 7.54], "Sb105": [8.62, 4.66, 2.81]}}, {"charge": "−2", "unpaired_electrons": 0, "carriers": "on or beside the defect", "lowest_of_the_charges_tried_at_fermi_levels": "above 2.93 eV", "formation_energy_in_r2scan_ev": 10.21, "correction_included_in_hse06_ev": 0.12, "bonds_of_the_added_Sb": "O at 1.93, O at 1.95, O at 2.09, O at 2.46 Å", "unpaired_electrons_tried_in_either_method": [0, 2], "starts": {"HSE06": 2, "r²SCAN": 21}, "largest_force_ev_per_angstrom": 0.015, "relaxed_positions_of_atoms_that_moved_over_0.15_angstrom": {"O1": [6.83, 5.31, 2.89], "O3": [10.74, 1.32, 3.9], "O5": [8.88, 11.04, 3.46], "O6": [-0.22, 5.61, 7.26], "O7": [11.23, 5.8, 4.22], "O8": [5.86, 2.35, 9.96], "O9": [7.56, 6.24, 7.18], "O11": [0.5, 4.03, 9.67], "O12": [8.4, 4.06, 0.99], "O13": [8.27, 9.77, 6.47], "O14": [4.47, 4.15, 3.56], "O15": [10.34, 8.4, 3.65], "O16": [6.02, 2.94, 1.74], "O17": [3.68, 2.98, 0.6], "O18": [0.02, 7.51, 9.91], "O19": [8.32, 8.78, 2.15], "O21": [2.58, 10.32, 9.42], "O22": [5.41, 10.47, 3.33], "O24": [2.08, 10.9, 6.69], "O29": [8.12, 2.89, 3.72], "O30": [6.07, 9.48, 0.72], "O32": [11.29, 1.05, 9.9], "O34": [6.78, 7.25, 4.63], "O35": [10.69, 11.62, 1.62], "O36": [6.94, 0.65, 4.56], "O38": [2.2, 2.41, 2.99], "O41": [7.74, 3.26, 7.5], "O42": [1.76, 0.26, 1.72], "O43": [-0.12, 3.48, 5.51], "O44": [5.02, 10.91, 6.36], "O49": [11.19, 8.48, 1.38], "O51": [7.84, 0.33, 7.85], "O52": [10.02, 6.02, 1.52], "O53": [7.13, 6.9, 11.26], "O54": [10.46, 9.38, 8.45], "O56": [1.23, 7.12, 2.59], "O58": [0.52, 10.26, -0.17], "O60": [0.03, 10.82, 3.6], "O61": [10.07, 5.24, 9.54], "O62": [2.18, 8.81, 4.35], "O64": [4.68, 1.02, 2.77], "O66": [9.56, 7.69, 6.17], "O67": [11.6, 2.35, 1.57], "O68": [6.72, 0.43, 0.97], "O69": [10.64, 11.29, 6.33], "O70": [7.25, 4.98, 9.4], "O73": [3.04, 11.14, 4.33], "O75": [7.55, 9.51, 9.35], "Ta76": [7.63, 8.71, 11.18], "Ta77": [7.21, 2.21, 0.64], "Ta78": [5.5, 5.74, 4.13], "Ta79": [9.92, 9.86, 2.41], "Ta80": [8.81, 1.88, 7.93], "Ta81": [6.73, 10.25, 7.9], "Ta83": [7.63, 7.78, 6.16], "Ta84": [4.0, 2.74, 2.46], "Ta85": [1.38, 10.41, 4.96], "Ta86": [8.53, 5.68, 10.57], "Ta87": [5.02, 0.08, 4.62], "Ta89": [10.39, 1.39, 0.59], "Ta90": [0.68, 1.16, 2.97], "Ta92": [3.36, 2.61, 6.87], "Ta93": [0.73, 5.13, 5.5], "Ta96": [8.65, 1.14, 4.04], "Ta97": [3.51, 10.61, 7.87], "Ta98": [10.27, 9.41, 6.63], "Ta99": [3.99, 1.99, 9.87], "Ta101": [10.79, 8.77, 10.27], "Ta102": [11.15, 6.96, 2.68], "Ta103": [6.33, 4.78, 7.6], "Ta104": [2.18, 11.04, 0.28], "Sb105": [8.63, 4.62, 2.99]}}]}